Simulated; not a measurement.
{"formula": "Na2LiIrCl6", "space_group": "R3", "property": "effective masses", "method": {"name": "r²SCAN without spin–orbit coupling or phonons, as the bare bands' conductivity masses, averaged over each edge's carriers at 300 K", "program": "The DFT code and BoltzTraP2 26.3.1"}, "notes": ["A carrier's mass is the harmonic mean over directions.", "The distance to the next band is the least at one k-point, among the states within 0.1 eV of the edge.", "Spin–orbit coupling on its heavy atoms can change the masses markedly.", "Coordinates of k are in the reciprocal axes of the conventional cell.", "The remaining notes are on the crystal's structure and ground state.", "In our tests on compounds of Rh, Ir, Pd, Pt or Au with oxygen or a halogen, the gap in r²SCAN was typically 30 to 50% narrower than HSE06's, which may itself be too wide.", "With spin–orbit coupling a gap in r²SCAN is usually too narrow, so it needn't be nearer the real one than the gap without."], "caution": "Some of these results are doubtful; see the notes after them.", "structure": {"cell": {"a": 6.448, "c": 19.741}, "sites": [["Na", "3a", 0, 0, 0], ["Na", "3a", 0, 0, 0.4931], ["Li", "3a", 0, 0, 0.1703], ["Ir", "3a", 0, 0, 0.826], ["Cl", "9b", 0.0109, 0.7088, 0.897], ["Cl", "9b", 0.0157, 0.3095, 0.7576]], "relaxed_in": "r²SCAN", "starting_structure": "a calculated one from the Alexandria database"}, "values": {"electron_mass_mₑ": 8.3, "electron_masses_by_direction_mₑ": {"in the ab plane": 9.2, "along c": 6.9}, "electron_density_of_states_mass_mₑ": 15, "effective_density_of_conduction_states_at_300_K_per_cm3": 1.4e+21, "conduction_bottom_at": "near k = (0.15, 0.3, 1.01)", "distance_to_the_next_conduction_band_eV": 0.03, "hole_mass_mₑ": 5.8, "hole_masses_by_direction_mₑ": {"in the ab plane": 5.3, "along c": 7.1}, "hole_density_of_states_mass_mₑ": 15, "effective_density_of_valence_states_at_300_K_per_cm3": 1.4e+21, "valence_top_at": "zone-boundary point k = (0.5, 0, 0.5)", "distance_to_the_next_valence_band_eV": 0.0}, "ground_state": {"method": "r²SCAN", "program": "dft", "energy_above_hull_meV_per_atom": 20, "magnetic_order": "none"}, "notes_on_the_results": {"notes": ["The valence band comes within 0.02 eV of its top at a point near k = (0.15, 0.3, 1.01) too."], "on_the_method": {"known_error": "We have no test on bands as narrow as its electrons' and holes', whose masses depend strongly on the functional, and whose real carriers often hop as small polarons."}}, "run_times": {"this_property": ["r²SCAN single point with band energies, 2 runs (10 atoms, 50 k-points): 7 s (bands at 1 k-point) and 17 s (bands at 43 k-points) on 4 vCPUs (Intel Xeon).", "r²SCAN single point with band energies, 4 runs (10 atoms, 50 k-points): from 16 s (bands at 267 k-points) to 31 s (bands at 320 k-points) on 16 vCPUs, summing to 91 s.", "BoltzTraP2, band interpolation and Boltzmann transport (10 atoms, 5 bands, 537 irreducible k-points): 5 s on 4 vCPUs (AMD EPYC).", "Together these used 26 vCPU-minutes."]}}